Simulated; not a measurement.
{"series": "On surfaces of AlF₃, a metal atom takes 3 OH in exchange for the surface's halide", "what_changes": "the face or the site", "about": "These values are gathered from the members' own records, and the series may have further members that aren't given here. A pair of members is compared in the methods that have both. The methods disagree on it if two put it in opposite orders, each by more than any stated margin, and it's otherwise too close to tell if one is within that margin. Signs are counted likewise. A percentage is null where the mean size is within the margin. Agreement between methods doesn't show that they're right.", "quantities": [{"quantity": "the energy to take up the last ligand from its acid, in eV", "methods_and_checks": ["A model of a step in thermal atomic layer etching. Materials and reagents are varied systematically, so this pair needn't be a known or workable etch. Each value is the energy of its equation's right side less the left, so a large positive one is a very unfavourable step. What isn't in square brackets is a gas. Each gas is the one written molecule, though some would condense or form dimers, as those of Al and Ga do strongly. Plane-wave PAW DFT, with no zero-point terms. Learned potentials proposed the structures, r²SCAN+rVV10 converged them, and any other method is a single point on those. RPBE has no dispersion term, so can put a state that dispersion binds, as it does a large adsorbed molecule, far too high. This sort missed our check against the temperatures at which chlorosilanes and TiCl₄ begin to etch fluoride powders, which tests only an order. Over 17 cases, the energy of an atom's whole removal from one flat face in r²SCAN+rVV10 put 28 of 38 like pairs (74%) in the measured order, where the mark was 75% and chance gives 50%. Those cases rest on seven slabs, and no other ligand or sort of surface was tested. With two or more ligands on the atom, one search alone can miss a far lower form. "], "members": [{"member": "α-AlF₃(01-12) at its fivefold site", "note": "[Al with 2 OH] + H₂O → [Al with 3 OH] + HF.", "r²SCAN+rVV10": 0.46, "HSE06-D3(BJ)": 0.42, "rev-vdW-DF2": 0.43, "RPBE": 0.58, "ωB97M-V": 0.43}, {"member": "α-AlF₃(01-12) at its sixfold site", "note": "[Al with 2 OH] + H₂O → [Al with 3 OH] + HF. With 3 OH, 1 of the surface's own F has gone to a new site, and that state's energy includes this, on which the methods can differ much.", "r²SCAN+rVV10": 0.15, "HSE06-D3(BJ)": 0.18, "rev-vdW-DF2": 0.13, "RPBE": 0.37, "ωB97M-V": 0.16}, {"member": "α-AlF₃(01-12) with one added AlF₃ unit", "note": "[Al with 2 OH] + H₂O → [Al with 3 OH] + HF. With 2 OH, the Al atom has moved 3.5 Å from its site. On the surface AlH₃O₃F is held as an anion, with a Bader charge of -0.8. Its own record lists a doubt.", "r²SCAN+rVV10": 0.17, "HSE06-D3(BJ)": 0.1, "rev-vdW-DF2": 0.07, "RPBE": 0.16, "ωB97M-V": 0.17}], "agreement": {"margin": 0.03, "all methods but RPBE": {"on_each_member's_sign": {"agree": 3, "disagree": 0}, "on_each_pair's_order": {"agree": 2, "disagree": 0, "too_close_to_tell": 1}}, "all methods": {"on_each_member's_sign": {"agree": 3, "disagree": 0}, "on_each_pair's_order": {"agree": 2, "disagree": 0, "too_close_to_tell": 1}}, "HSE06-D3(BJ) against r²SCAN+rVV10": {"on_each_member's_sign": {"agree": 3, "disagree": 0}, "on_each_pair's_order": {"agree": 2, "disagree": 0, "too_close_to_tell": 1}, "mean_difference": -0.0267, "mean_absolute_difference_as_percent_of_the_mean_size": 17.9, "mean_absolute_difference_in_changes_between_members_as_percent_of_their_mean_size": 32.3}, "rev-vdW-DF2 against r²SCAN+rVV10": {"on_each_member's_sign": {"agree": 3, "disagree": 0}, "on_each_pair's_order": {"agree": 2, "disagree": 0, "too_close_to_tell": 1}, "mean_difference": -0.05, "mean_absolute_difference_as_percent_of_the_mean_size": 19.2, "mean_absolute_difference_in_changes_between_members_as_percent_of_their_mean_size": 25.8}, "ωB97M-V against r²SCAN+rVV10": {"on_each_member's_sign": {"agree": 3, "disagree": 0}, "on_each_pair's_order": {"agree": 2, "disagree": 0, "too_close_to_tell": 1}, "mean_difference": -0.00667, "mean_absolute_difference_as_percent_of_the_mean_size": 5.1, "mean_absolute_difference_in_changes_between_members_as_percent_of_their_mean_size": 12.9}, "RPBE against r²SCAN+rVV10": {"on_each_member's_sign": {"agree": 3, "disagree": 0}, "on_each_pair's_order": {"agree": 2, "disagree": 0, "too_close_to_tell": 1}, "mean_difference": 0.11, "mean_absolute_difference_as_percent_of_the_mean_size": 44.9, "mean_absolute_difference_in_changes_between_members_as_percent_of_their_mean_size": 74.2}}}, {"quantity": "the energy for the atom to leave with its ligands, in eV", "methods_and_checks": ["A model of a step in thermal atomic layer etching. Materials and reagents are varied systematically, so this pair needn't be a known or workable etch. Each value is the energy of its equation's right side less the left, so a large positive one is a very unfavourable step. What isn't in square brackets is a gas. Each gas is the one written molecule, though some would condense or form dimers, as those of Al and Ga do strongly. Plane-wave PAW DFT, with no zero-point terms. Learned potentials proposed the structures, r²SCAN+rVV10 converged them, and any other method is a single point on those. RPBE has no dispersion term, so can put a state that dispersion binds, as it does a large adsorbed molecule, far too high. This sort missed our check against the temperatures at which chlorosilanes and TiCl₄ begin to etch fluoride powders, which tests only an order. Over 17 cases, the energy of an atom's whole removal from one flat face in r²SCAN+rVV10 put 28 of 38 like pairs (74%) in the measured order, where the mark was 75% and chance gives 50%. Those cases rest on seven slabs, and no other ligand or sort of surface was tested. With two or more ligands on the atom, one search alone can miss a far lower form. "], "members": [{"member": "α-AlF₃(01-12) at its fivefold site", "note": "[Al with 3 OH] → [vacancy] + Al(OH)₃. In r²SCAN+rVV10 the vacancy can heal by 0.7 eV.", "r²SCAN+rVV10": 6.38, "HSE06-D3(BJ)": 5.95, "rev-vdW-DF2": 5.5, "RPBE": 3.63, "ωB97M-V": 6.19}, {"member": "α-AlF₃(01-12) at its sixfold site", "note": "[Al with 3 OH] → [vacancy] + Al(OH)₃. With 3 OH, 1 of the surface's own F has gone to a new site, and that state's energy includes this, on which the methods can differ much. In r²SCAN+rVV10 the vacancy can heal by 0.8 eV.", "r²SCAN+rVV10": 6.83, "HSE06-D3(BJ)": 6.35, "rev-vdW-DF2": 5.94, "RPBE": 4.02, "ωB97M-V": 6.61}, {"member": "α-AlF₃(01-12) with one added AlF₃ unit", "note": "[Al with 3 OH] → [vacancy] + Al(OH)₃. On the surface AlH₃O₃F is held as an anion, with a Bader charge of -0.8. Its own record lists a doubt.", "r²SCAN+rVV10": 4.65, "HSE06-D3(BJ)": 4.4, "rev-vdW-DF2": 4.1, "RPBE": 2.79, "ωB97M-V": 4.49}], "agreement": {"margin": 0.03, "all methods but RPBE": {"on_each_member's_sign": {"agree": 3, "disagree": 0}, "on_each_pair's_order": {"agree": 3, "disagree": 0}}, "all methods": {"on_each_member's_sign": {"agree": 3, "disagree": 0}, "on_each_pair's_order": {"agree": 3, "disagree": 0}}, "HSE06-D3(BJ) against r²SCAN+rVV10": {"on_each_member's_sign": {"agree": 3, "disagree": 0}, "on_each_pair's_order": {"agree": 3, "disagree": 0}, "mean_difference": -0.387, "mean_absolute_difference_as_percent_of_the_mean_size": 6.5, "mean_absolute_difference_in_changes_between_members_as_percent_of_their_mean_size": 10.6}, "rev-vdW-DF2 against r²SCAN+rVV10": {"on_each_member's_sign": {"agree": 3, "disagree": 0}, "on_each_pair's_order": {"agree": 3, "disagree": 0}, "mean_difference": -0.773, "mean_absolute_difference_as_percent_of_the_mean_size": 13.0, "mean_absolute_difference_in_changes_between_members_as_percent_of_their_mean_size": 15.6}, "ωB97M-V against r²SCAN+rVV10": {"on_each_member's_sign": {"agree": 3, "disagree": 0}, "on_each_pair's_order": {"agree": 3, "disagree": 0}, "mean_difference": -0.19, "mean_absolute_difference_as_percent_of_the_mean_size": 3.2, "mean_absolute_difference_in_changes_between_members_as_percent_of_their_mean_size": 2.8}, "RPBE against r²SCAN+rVV10": {"on_each_member's_sign": {"agree": 3, "disagree": 0}, "on_each_pair's_order": {"agree": 3, "disagree": 0}, "mean_difference": -2.47, "mean_absolute_difference_as_percent_of_the_mean_size": 41.5, "mean_absolute_difference_in_changes_between_members_as_percent_of_their_mean_size": 43.6}}}, {"quantity": "the energy of the whole removal from this site, in eV", "methods_and_checks": ["A model of a step in thermal atomic layer etching. Materials and reagents are varied systematically, so this pair needn't be a known or workable etch. Each value is the energy of its equation's right side less the left, so a large positive one is a very unfavourable step. What isn't in square brackets is a gas. Each gas is the one written molecule, though some would condense or form dimers, as those of Al and Ga do strongly. Plane-wave PAW DFT, with no zero-point terms. Learned potentials proposed the structures, r²SCAN+rVV10 converged them, and any other method is a single point on those. RPBE has no dispersion term, so can put a state that dispersion binds, as it does a large adsorbed molecule, far too high. This sort missed our check against the temperatures at which chlorosilanes and TiCl₄ begin to etch fluoride powders, which tests only an order. Over 17 cases, the energy of an atom's whole removal from one flat face in r²SCAN+rVV10 put 28 of 38 like pairs (74%) in the measured order, where the mark was 75% and chance gives 50%. Those cases rest on seven slabs, and no other ligand or sort of surface was tested. With two or more ligands on the atom, one search alone can miss a far lower form. "], "members": [{"member": "α-AlF₃(01-12) at its fivefold site", "note": "[surface] + 3 H₂O → [vacancy] + Al(OH)₃ + 3 HF. In r²SCAN+rVV10 the vacancy can heal by 0.7 eV.", "r²SCAN+rVV10": 7.14, "HSE06-D3(BJ)": 6.61, "rev-vdW-DF2": 6.17, "RPBE": 4.71, "ωB97M-V": 6.86}, {"member": "α-AlF₃(01-12) at its sixfold site", "note": "[surface] + 3 H₂O → [vacancy] + Al(OH)₃ + 3 HF. In r²SCAN+rVV10 the vacancy can heal by 0.8 eV.", "r²SCAN+rVV10": 7.21, "HSE06-D3(BJ)": 6.68, "rev-vdW-DF2": 6.22, "RPBE": 4.79, "ωB97M-V": 6.92}, {"member": "α-AlF₃(01-12) with one added AlF₃ unit", "note": "[surface] + 3 H₂O → [vacancy] + Al(OH)₃ + 3 HF. Its own record lists a doubt.", "r²SCAN+rVV10": 4.96, "HSE06-D3(BJ)": 4.57, "rev-vdW-DF2": 4.26, "RPBE": 3.29, "ωB97M-V": 4.72}], "agreement": {"margin": 0.03, "all methods but RPBE": {"on_each_member's_sign": {"agree": 3, "disagree": 0}, "on_each_pair's_order": {"agree": 3, "disagree": 0}}, "all methods": {"on_each_member's_sign": {"agree": 3, "disagree": 0}, "on_each_pair's_order": {"agree": 3, "disagree": 0}}, "HSE06-D3(BJ) against r²SCAN+rVV10": {"on_each_member's_sign": {"agree": 3, "disagree": 0}, "on_each_pair's_order": {"agree": 3, "disagree": 0}, "mean_difference": -0.483, "mean_absolute_difference_as_percent_of_the_mean_size": 7.5, "mean_absolute_difference_in_changes_between_members_as_percent_of_their_mean_size": 6.2}, "rev-vdW-DF2 against r²SCAN+rVV10": {"on_each_member's_sign": {"agree": 3, "disagree": 0}, "on_each_pair's_order": {"agree": 3, "disagree": 0}, "mean_difference": -0.887, "mean_absolute_difference_as_percent_of_the_mean_size": 13.8, "mean_absolute_difference_in_changes_between_members_as_percent_of_their_mean_size": 12.9}, "ωB97M-V against r²SCAN+rVV10": {"on_each_member's_sign": {"agree": 3, "disagree": 0}, "on_each_pair's_order": {"agree": 3, "disagree": 0}, "mean_difference": -0.27, "mean_absolute_difference_as_percent_of_the_mean_size": 4.2, "mean_absolute_difference_in_changes_between_members_as_percent_of_their_mean_size": 2.2}, "RPBE against r²SCAN+rVV10": {"on_each_member's_sign": {"agree": 3, "disagree": 0}, "on_each_pair's_order": {"agree": 3, "disagree": 0}, "mean_difference": -2.17, "mean_absolute_difference_as_percent_of_the_mean_size": 33.8, "mean_absolute_difference_in_changes_between_members_as_percent_of_their_mean_size": 33.8}}}]}